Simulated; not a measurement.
{"formula": "MgInF3", "space_group": "C2/m", "property": "electric field gradients and quadrupole couplings", "method": {"name": "r²SCAN+rVV10", "program": "dft", "known_error": "In our tests on 74 crystals, 83 quadrupole couplings of various elements lay typically 10% from the measured ones, and within 25% four times in five, though small ones can be far off."}, "notes": ["The gradients are for atoms at rest. Vzz is the tensor's principal value of largest size. A coupling is the size of eQVzz/h, for the isotope's tabulated quadrupole moment Q (Stone, IAEA, INDC(NDS)-0833, 2021). A site's number counts its element's sites in the structure's order.", "Spin–orbit coupling is left out, which can move the gradients at and beside In. In our tests it moved some heavy elements' by next to nothing, and Bi's in Bi₂Se₃ by over half.", "The remaining notes are on the crystal's structure and ground state.", "The gap of a halide in r²SCAN+rVV10 is typically 25 to 35% too narrow, by our tests."], "values": {"sites": {"Mg": {"Vzz_1e21_V_per_m2": -0.64, "asymmetry": 0.54, "isotope": "25Mg", "quadrupole_coupling_size_MHz": 3.06, "highest_NQR_line_MHz": 0.874}, "In": {"Vzz_1e21_V_per_m2": -13.9, "asymmetry": 0.06, "Vzz_axis": "at 12° to its shortest bond (to F)", "isotope": "115In", "quadrupole_coupling_size_MHz": 260, "highest_NQR_line_MHz": 43.2}, "F1": {"Vzz_1e21_V_per_m2": 0.86, "asymmetry": 0.02}, "F2": {"Vzz_1e21_V_per_m2": 5.18, "asymmetry": 0.36}, "F3": {"Vzz_1e21_V_per_m2": -4.48, "asymmetry": 0.52}}}, "structure": {"cell": {"a": 9.688, "b": 3.886, "c": 8.736, "beta": 105.75}, "sites": [["Mg", "4i", 0.1296, 0, 0.4344], ["In", "4i", 0.3538, 0, 0.15], ["F", "4i", 0.0815, 0, 0.6466], ["F", "4i", 0.1574, 0, 0.2267], ["F", "4i", 0.3429, 0, 0.5394]], "relaxed_in": "r²SCAN+rVV10", "starting_structure": "a calculated one from the Alexandria database"}, "ground_state": {"method": "r²SCAN+rVV10", "program": "dft", "energy_above_hull_meV_per_atom": 94, "magnetic_order": "none"}, "notes_on_the_results": {"notes": ["By Löwdin's projections, In's p orbital along the axis of Vzz holds 0.30 electrons, and the two across it 0.27 each on average. These counts move charge from anions to cations, so they compare only between sites with like neighbours, and to about 0.03 electron. In our tests an imbalance of under 0.2 electron followed the gradient poorly."]}, "run_times": {"this_property": ["r²SCAN+rVV10 single point with electric field gradients (10 atoms, 240 k-points): 16 s on 4 vCPUs (AMD EPYC).", "r²SCAN+rVV10 single point (10 atoms, 240 k-points): 25 s on 4 vCPUs (AMD EPYC).", "Together these used 2.7 vCPU-minutes."]}}